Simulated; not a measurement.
{"formula": "Pd12Pt3Al", "space_group": "P4/mmm", "property": "magnetocrystalline anisotropy and orbital moments", "method": {"name": "r²SCAN with spin–orbit coupling, in the projected form, by second variation, summed by tetrahedra, without the spins' canting", "program": "dft", "known_error": "On 20 ferromagnetic metals in our tests, given their measured structures and orders, it had the measured easy direction for 16 and the anisotropy constant within a factor of two for 10, but another order can reverse its sign. r²SCAN has no unique form for spins that can tilt. On 60 random magnets with small cells, in the DFT code but with smearing, older PAW data and coarser k-meshes, the spin–orbit part in its multicollinear form, which we trust less, differed from the projected form's by a median of 21%, and had the other sign for 6."}, "notes": ["With so heavy an element, second variation can be a third off a self-consistent result.", "The anisotropy is for 0 K, and includes the dipolar energy. We haven't tested the orbital moments against measurements.", "An element's sites are numbered as they come in the structure."], "caution": "The crystal's structure or ground state is in some doubt; see the notes after the results.", "structure": {"cell": {"a": 3.903, "c": 15.61}, "sites": [["Pd", "1a", 0, 0, 0], ["Pd", "1b", 0, 0, 0.5], ["Pd", "2g", 0, 0, 0.2533], ["Pd", "4i", 0, 0.5, 0.1255], ["Pd", "4i", 0, 0.5, 0.3799], ["Pt", "1c", 0.5, 0.5, 0], ["Pt", "2h", 0.5, 0.5, 0.2504], ["Al", "1d", 0.5, 0.5, 0.5]], "relaxed_in": "r²SCAN", "starting_structure": "a calculated one from the Alexandria database"}, "values": {"anisotropy_constant_MJ_per_m3": -0.67, "anisotropy_energy_meV_per_magnetic_atom": -0.12, "easy_plane_at_right_angles_to": "c", "direction_is_clear_of_the_k_point_error": true, "spin_magnetisation_T": 0.1, "orbital_moments_μB": {"spins along c": {"Pd1": -0.002, "Pd2": 0.002, "Pd3": 0.001, "Pd4": 0.016, "Pd5": 0.006, "Pt1": 0.113, "Pt2": 0.053}, "spins along a": {"Pd1": 0.02, "Pd2": 0.006, "Pd3": 0.008, "Pd4": 0.003, "Pd5": 0.003, "Pt1": 0.103, "Pt2": 0.071}}}, "ground_state": {"method": "r²SCAN", "program": "dft", "energy_above_hull_meV_per_atom": 18, "magnetic_order": "ferromagnetic", "kind_of_order_is_decided_in_this_method": false}, "notes_on_the_results": {"notes": ["Spin–orbit coupling is added to the collinear state by second variation. In r²SCAN the spin moments within atomic spheres are Pd1 0.26, Pd2 0.06, Pd3 0.12, Pd4 0.22, Pd5 0.06, Pt1 0.28, Pt2 0.13 μB. The magnetic atoms are taken to be those of Pd1, Pd4, Pt1 and Pt2.", "The spins lie in the plane at right angles to c. Along c they cost 0.124 meV per magnetic atom more, so K = −0.67 MJ/m³, to within about 0.23 from the k-points and how they are summed.", "In meV per magnetic atom, the energy along a less that along c is made of −0.040 from spin–orbit coupling in second variation with smearing, −0.084 from removing the smearing and +0.000 from the dipolar fields between the atoms (without a sample's shape). Half the change in each element's spin–orbit energy is Pd −0.016, Pt −0.022, Al +0.000. That splits what two elements cause together equally between them, and would add up to the first part if second order were exact. The shares leave out what removing the smearing adds, so they are at best a rough guide to which element causes the anisotropy.", "Orbital moments are means over a site's atoms, projected on orthogonalised (Löwdin) atomic orbitals, in second variation, and positive where parallel to the atom's spin.", "The anisotropy field 2|K|/M would be 16.3 T, but no field, magnetic hardness or energy product is given as a value where μ₀M is under 0.2 T.", "The dipolar part is summed over the spin density of the run without spin–orbit coupling. It leaves out each atom's field on itself, taking an atom to be all the points that lie nearest to it.", "In its projected form, r²SCAN sees the spin density only along the direction that is being tested, so a tilt of the spins away from that direction has no exchange field. Symmetry lets the spins cant when they lie along some of these directions. The projected form leaves out the energy of that canting, which can exceed the whole anisotropy, and reverse its sign.", "The finest k-mesh has 5,400 points. The directions' energies are summed on it by tetrahedra, which have no smearing but converge more slowly with the k-mesh. The density, the spin and orbital moments and the elements' shares have a Gaussian smearing of 0.1 eV. The PAW data and the cutoff, of 627 eV, are the defaults of the DFT code.", "The remaining notes are on the crystal's structure and ground state.", "The magnetic order is undecided, since the lowest states are too close to rank with confidence. DFT often gives a metal weak moments that the real one lacks, so this one's may not be real.", "The moments vanish in a run with spin–orbit coupling, so the magnetic order that is given may exist only without it."]}, "run_times": {"this_property": ["r²SCAN single point (16 atoms, 200 k-points, spin-polarised): 43 s on 8 vCPUs (Intel Xeon).", "NumPy and SciPy, dipolar sum over the spin density: 9 s on 8 vCPUs (Intel Xeon).", "r²SCAN single point with force-theorem magnetic anisotropy, continued from the converged state, 2 runs (16 atoms, 200 k-points, spin-polarised): 4.4 min (1,600-point k-mesh for the non-self-consistent bands) and 12 min (5,400-point k-mesh for the non-self-consistent bands) on 8 vCPUs (Intel Xeon).", "Together these used 2.3 vCPU-hours."]}}